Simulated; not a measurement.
{"formula": "CaMn2O4", "space_group": "Pbcm", "property": "surface energy and band edges", "of": {"face": "(0 2 1)", "termination": "O (out of CaO), with half a plane of O at 0.23 Å, Ca (out of CaO) at 0.44 Å and Mn at 1.54 Å beneath it as cut"}, "method": {"name": "r²SCAN+U (U = 1.7 eV on Mn) on a slab", "program": "dft"}, "notes": ["The cut isn't flat, but goes round some atoms.", "The cut breaks 17.4 Mn–O (1.93 to 2.46 Å) and 14.5 Ca–O (2.38 to 2.65 Å) bonds per nm², for the two new faces together.", "In the slab, the orbitals that have a U started from the crystal's own filling. The free atoms were slightly shaken. The outer ions' other fillings weren't searched, and one may lie lower.", "The slab is bare and stoichiometric. A learned potential (PET-OMat) chose its cut and starting positions, from which r²SCAN+U relaxed it.", "The remaining notes are on the crystal's structure and ground state.", "In our tests on oxides, the gap in r²SCAN with a U missed measured ones by 0.5 eV on average, and was about as often too wide as too narrow.", "r²SCAN+U can choose the wrong magnetic order, or give one to a crystal that really has none."], "caution": "Some of these results are doubtful; see the notes after them.", "structure": {"cell": {"a": 3.162, "b": 9.994, "c": 9.696}, "sites": [["Ca", "4d", 0.1815, 0.1478, 0.25], ["Mn", "8e", 0.2984, 0.6126, 0.5684], ["O", "4c", 0.093, 0.25, 0], ["O", "4d", 0.3099, 0.8152, 0.25], ["O", "8e", 0.3015, 0.5275, 0.1079]], "relaxed_in": "r²SCAN+U (U = 1.7 eV on Mn)", "starting_structure": "a measured one from the Crystallography Open Database", "slab": {"atoms": 168, "thickness_A": 13.3, "surface_cell": {"a": 6.32, "b": 21.82, "gamma": 90.0}}}, "values": {"surface_energy_J_per_m2": null, "ionisation_energy_eV": null, "electron_affinity_eV": null}, "ground_state": {"method": "r²SCAN+U", "program": "dft", "energy_above_hull_meV_per_atom": 0, "magnetic_order": "antiferromagnetic"}, "notes_on_the_results": {"notes": ["The slab, or the cell that it's set against, may not have kept the crystal's state of spins and orbitals, since the slab has under a quarter of that cell's gap. So its figures are unreliable, and none is given as a value."], "on_the_method": {"known_error": "None applies, since it gives no value."}}, "run_times": {"this_property": ["The learned potential PET-OMat, first guess at the structure, which DFT may not use (56 atoms): 10 s on 4 vCPUs (Intel Xeon).", "The learned potential PET-OMat, screening and relaxations of candidate slabs, 6 runs: from 10 s (at most 96 atoms) to 4.1 min (at most 200 atoms, 6 faces) on 16 vCPUs, summing to 9.6 min.", "r²SCAN+U relaxation in a fixed cell, 10 runs (spin-polarised): from 2.2 min (112 atoms, 6 k-points, cell with vacuum, 6 steps) to 14 min (168 atoms, 6 k-points, cell with vacuum, 6 steps) on 16 vCPUs, summing to 62 min.", "r²SCAN+U single point, 14 runs (spin-polarised): from 12 s (56 atoms, 36 k-points) to 21 min (168 atoms, 12 k-points, cell with vacuum) on 16 vCPUs, summing to 68 min.", "r²SCAN+U single point with band energies, 4 runs (spin-polarised): from 37 s (56 atoms, 16 k-points, bands at 1 k-point) to 32 min (168 atoms, 9 k-points, bands at 14 k-points, cell with vacuum) on 16 vCPUs, summing to 70 min.", "HSE06 single point (56 atoms, 16 k-points, spin-polarised): 57 s on 32 vCPUs (AMD EPYC).", "HSE06 single point (112 atoms, 4 k-points, spin-polarised, cell with vacuum): 3.6 h on 32 vCPUs (Intel Xeon).", "HSE06 single point, unfinished, 2 runs (112 atoms, 4 k-points, spin-polarised, cell with vacuum): 20 h each on 32 vCPUs (Intel Xeon).", "Together these used 1451 vCPU-hours.", "These runs were for 4 cuts of its faces together."]}}